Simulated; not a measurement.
{"formula": "CaLaFeVO6", "space_group": "Pc", "property": "pair of antisites", "of": {"defect": "Fe and V on each other's sites", "charge": 0}, "method": {"name": "r²SCAN+U (U = 2.5 eV on Fe and 1 eV on V) supercell, relaxed in a fixed cell", "program": "dft", "known_error": "It wasn't checked against measurement; in our tests larger cells changed it by up to 0.52 eV, and may change it by more where the two atoms aren't neighbours or leave their sites."}, "notes": ["Two nearby atoms of unlike elements, from among Ca, Fe, La and V, were exchanged in an antiferromagnetic supercell of 80 atoms that repeats every 10.9 Å, and all atoms were relaxed in the fixed cell.", "Only the neutral defect was calculated, though in a crystal with a gap a charged one may cost less.", "The remaining notes are on the crystal's structure and ground state.", "In our tests on oxides, the gap in r²SCAN with a U missed measured ones by 0.5 eV on average, and was about as often too wide as too narrow.", "r²SCAN+U can choose the wrong magnetic order, or give one to a crystal that really has none."], "caution": "Some of these results are doubtful; see the notes after them.", "values": {"energy_to_exchange_two_nearby_atoms_eV": 0.05}, "structure": {"cell": {"a": 5.472, "b": 5.54, "c": 9.368, "beta": 125.65}, "sites": [["Ca", "2a", 0, 0.2072, 0], ["La", "2a", 0.4787, 0.2789, 0.4996], ["Fe", "2a", 0.2374, 0.251, 0.7507], ["V", "2a", 0.7361, 0.2498, 0.2486], ["O", "2a", 0.0558, 0.033, 0.2877], ["O", "2a", 0.4122, 0.4581, 0.2092], ["O", "2a", 0.486, 0.0302, 0.7132], ["O", "2a", 0.5791, 0.2627, 0.0114], ["O", "2a", 0.9118, 0.2327, 0.4902], ["O", "2a", 0.9905, 0.4652, 0.793]], "relaxed_in": "r²SCAN+U (U = 2.5 eV on Fe and 1 eV on V)", "starting_structure": "a calculated one from the Materials Project"}, "ground_state": {"method": "r²SCAN+U", "program": "dft", "energy_above_hull_meV_per_atom": 21, "magnetic_order": "antiferromagnetic"}, "notes_on_the_results": {"notes": ["Those differ slightly, which adds to the error of any difference between the runs, and can by itself fail a check.", "The cheapest pair is Fe–V (3.82 Å), whose exchange takes 0.05 eV.", "The mean distance to the atoms that were nearest to each site goes from 2.01 to 1.94 Å with V on Fe's site (6 O, which end at 1.87 to 2.04 Å) and from 1.94 to 2.00 Å with Fe on V's site (6 O).", "The exchanged atoms' moments: V +0.8 μB, against −0.7 on its own site; Fe −3.9 μB, against −4.0 on its own site. Each is counted in a sphere whose size follows the atom's shortest bond, so part of a change can come from that. It has a net moment of 2.00 μB. The crystal's gap in r²SCAN+U is 0.97 eV, and the swap leaves no level deep in it, and no free electrons or holes.", "With a U, electrons can settle in several states. Those beside the swap weren't fully searched, and no start moved an electron between atoms, so a lower state may have been missed.", "A learned potential (PET-OMat) finds the crystal itself ready to distort, which may be its own error, so DFT started from the undistorted crystal. Other minima weren't looked for, and one may be lower. Also relaxed: Ca–La (3.83 Å), at the same energy; Ca–La (3.87 Å), at the same energy; Fe–V (3.79 Å), 0.01 eV higher; Ca–La (3.76 Å), 0.01 eV higher; Ca–La (3.92 Å), 0.02 eV higher; Ca–La (4.03 Å), 0.02 eV higher; Fe–V (3.89 Å), 0.11 eV higher; Fe–V (3.90 Å), 0.11 eV higher; Ca–Fe (3.18 Å), 2.44 eV higher; Ca–Fe (3.40 Å), 2.49 eV higher; Ca–Fe (3.56 Å), 2.54 eV higher; Ca–Fe (3.28 Å), 2.78 eV higher; and 12 more.", "The remaining notes are on the crystal's structure and ground state.", "The lowest calculated mixture of competing phases rests on the fitted energy of Fe, with which that metal's compounds are usually off by 0.1 eV for each of its atoms, and seldom by over 0.3. Alloys and other metal-rich compounds of Fe are left out in r²SCAN+U, and one of them might lower the mixture."]}, "run_times": {"this_property": ["The learned potential PET-OMat, relaxations of a supercell with an antisite pair (80 atoms, 25 defect positions): 54 s on 16 vCPUs (AMD EPYC).", "r²SCAN+U relaxation in a fixed cell, 33 runs (80 atoms, 16 k-points, spin-polarised): from 2.4 min (6 steps) to 26 min (25 steps) on 16 vCPUs, summing to 5.0 h.", "r²SCAN+U single point, with its SCF unconverged, 2 runs (80 atoms, 16 k-points, spin-polarised): 24 to 27 min each on 16 vCPUs (AMD EPYC).", "r²SCAN+U single point, 2 runs (80 atoms, 16 k-points, spin-polarised): 11 to 15 min each on 32 vCPUs (AMD EPYC).", "r²SCAN+U single point, 33 runs (spin-polarised): from 19 s (20 atoms, 64 k-points) to 7.0 min (80 atoms, 16 k-points) on 16 vCPUs, summing to 96 min.", "r²SCAN+U relaxation in a fixed cell (80 atoms, 16 k-points, spin-polarised, 17 steps): 1.7 h on 16 vCPUs (AMD EPYC).", "Together these used 160 vCPU-hours.", "Its runs, timed or not, include those on the perfect crystal."]}}